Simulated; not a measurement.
{"formula": "Li2CuRuF8", "space_group": "Cmmm", "property": "band gap", "method": {"name": "HSE06, without phonons or spin–orbit coupling", "program": "dft", "known_error": "In our tests on 44 magnetic insulators of 3d metals, HSE06 missed the measured gap, mostly an edge of absorption, by 0.7 eV on average, and was usually too wide."}, "notes": ["Whether the gap is direct is judged in the zone of the magnetic cell, which is twice as large as the crystal's primitive cell and folds its bands.", "Excitations within a partly filled d shell can absorb light far below this gap.", "The remaining notes are on the crystal's structure and ground state.", "r²SCAN can choose the wrong magnetic order, or give one to a crystal that really has none."], "caution": "The crystal's structure or ground state is in some doubt; see the notes after the results.", "structure": {"cell": {"a": 6.328, "b": 6.532, "c": 6.411}, "sites": [["Li", "4k", 0, 0, 0.2224], ["Cu", "2b", 0.5, 0, 0], ["Ru", "2c", 0.5, 0, 0.5], ["F", "4g", 0.2077, 0, 0], ["F", "4h", 0.2038, 0, 0.5], ["F", "8n", 0, 0.3049, 0.2704]], "relaxed_in": "r²SCAN", "starting_structure": "a calculated one from the Alexandria database"}, "values": {"band_gap_eV": 2.79, "gap_type": "direct", "least_direct_gap_eV": 2.79}, "ground_state": {"method": "r²SCAN", "program": "dft", "energy_above_hull_meV_per_atom": 20, "band_gap_eV": 0.92, "magnetic_order": "antiferromagnetic"}, "notes_on_the_results": {"notes": ["The remaining notes are on the crystal's structure and ground state.", "The ground state leaves out spin–orbit coupling, which is strong on Ru, and can change or remove the moments, and with them the order and any gap."]}, "run_times": {"this_property": ["HSE06 single point with band energies (24 atoms, 30 k-points, bands at 8 k-points, spin-polarised): 78 s on 16 vCPUs (Intel Xeon)."]}}